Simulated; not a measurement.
{"formula": "Cu2ZnSnS4", "space_group": "I-4", "property": "large polarons", "method": {"name": "r²SCAN, by Fröhlich's model and Feynman's solution of it, from the band masses, the Born charges and the vibrations at Γ", "program": "dft", "known_error": "In our tests on six simple semiconductors and halides, the electrons' coupling lay within 20% of the value that follows from measurements in five (listed by Devreese, arXiv:cond-mat/0004497) and was half of it in CuCl (whose measured phonon we took from memory), and holes, edges of d or f bands and compounds of Pb, Bi or Po weren't tested."}, "notes": ["Spin–orbit coupling is left out. Where an edge is made of the levels of Sn, other than s levels, it can change that carrier's mass severalfold, and the other values change with the mass.", "Masses are in electron masses, at the polar phonons' energy from each band edge, and α is the Fröhlich coupling. The model leaves out short-range forces, which can trap a carrier whatever its α.", "The remaining notes are on the crystal's structure and ground state.", "r²SCAN puts Cu's and Ag's filled d levels too high, so such a compound's gap is typically 0.6 to 1.1 eV too narrow, and can close."], "caution": "Some of these results are doubtful; see the notes after them.", "values": {"electron_frohlich_coupling": 0.155, "electron_polaron_binding_meV": 5.7, "electron_polaron_mass_m_e": 0.13, "hole_frohlich_coupling": 0.367, "hole_polaron_binding_meV": 14, "hole_polaron_mass_m_e": 0.79, "mean_longitudinal_polar_phonon_meV": 37}, "structure": {"cell": {"a": 5.414, "c": 10.821}, "sites": [["Cu", "2a", 0, 0, 0], ["Cu", "2c", 0, 0.5, 0.25], ["Zn", "2b", 0, 0, 0.5], ["Sn", "2d", 0, 0.5, 0.75], ["S", "8g", 0.2423, 0.2642, 0.3791]], "relaxed_in": "r²SCAN", "starting_structure": "a measured one from the Crystallography Open Database"}, "ground_state": {"method": "r²SCAN", "program": "dft", "energy_above_hull_meV_per_atom": 2, "magnetic_order": "none"}, "notes_on_the_results": {"notes": ["ε∞ is 9.27 and ε₀ is 11.8, and 1/ε∞ − 1/ε₀, as a mean over directions, is 0.0231. The longitudinal polar modes that screen most lie between 32 and 44 meV.", "Electrons, at Γ: the conductivity mass is 0.13, and α uses ⟨√m⟩² = 0.12. Summed over the polar modes, α is 0.16, and with a mean phonon of 37 meV the length √(ħ/2mω) is 29.4 Å. The polaron is bound by 5.7 meV, and its mass is 0.13.", "Holes, at Γ: the conductivity mass is 0.74, and α uses ⟨√m⟩² = 0.69. Summed over the polar modes, α is 0.37, and with a mean phonon of 37 meV the length √(ħ/2mω) is 12.2 Å. The polaron is bound by 13.6 meV, and its mass is 0.79. By direction and band, the masses run from about 0.15 to 1.3 or more, so one mass stands for them only roughly.", "Each band within 0.12 eV of an edge is calculated out to 0.4 Å⁻¹ from it, and interpolated smoothly between the calculated directions. The conductivity mass is from the carriers' mean squared speed in those bands, by Boltzmann's weights. Their kT is set to two fifths of the phonons' energy, so that a parabolic band's current would be carried at that energy.", "For the coupling and the range of masses, a band is taken as a parabola in each direction, which understates α and the polaron's mass where it flattens further out. Where it doesn't reach the phonons' energy, the parabola is fitted where it comes nearest to that, and is rough. In the coupling, a split-off band counts by its Boltzmann factor at 300 K, or is left out if it's over 0.04 eV away and flat in some direction. A polaron's mass is the conductivity mass times the factor that Feynman's whole solution gives for the ellipsoid that best fits its band.", "With so narrow a calculated gap, ε∞ and a light band's mass can be far off, and the polarons' values with them."]}, "run_times": {"this_property": ["r²SCAN DFPT Γ-point phonons, permittivity and Born charges with their ground state (8 atoms, 245 k-points): 17 min on 16 vCPUs (AMD EPYC).", "r²SCAN single point with band energies, 2 runs (8 atoms, 128 k-points): 13 s (bands at 49 k-points) and 67 s (bands at 169 k-points) on 4 vCPUs.", "Together these used 4.5 vCPU-hours."]}}